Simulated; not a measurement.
{"formula": "Fr2LiGa3F12", "space_group": "R-3m", "property": "spin–orbit splittings at the band edges", "method": {"name": "r²SCAN with spin–orbit coupling", "program": "dft", "known_error": "In our tests on 11 semiconductors with no atom heavier than tellurium, r²SCAN's split-off energies were typically 5% under the measured ones (in Carrier and Wei, arXiv:cond-mat/0403409), while its gaps are usually too narrow, and its spin splittings have had only one test against measurement (Sakano et al., arXiv:1205.3005)."}, "notes": ["The bands, and so the gap, were made self-consistent with spin–orbit coupling, with no atom moved.", "The crystal has an inversion, which with time reversal keeps every level twofold, so no band's spins are split.", "Coordinates of k are in the reciprocal axes of the conventional cell.", "The remaining notes are on the crystal's structure and ground state.", "Nearly all the compounds of Fr from which the hull is built are copies of like elements' compounds, so a missing competing phase is likelier than usual.", "The gap of a halide in r²SCAN is typically 25 to 35% too narrow, by our tests."], "values": {"r²SCAN_gap_without_the_coupling_eV": 6.48, "r²SCAN_gap_with_the_coupling_eV": 6.47, "valence_top_at": "near k = (0.33, 0.33, 0)", "conduction_bottom_at": "Γ", "valence_spin_splitting_meV": 0, "valence_spin_splitting_coefficient_α_eV_Å": 0, "conduction_spin_splitting_meV": 0, "conduction_spin_splitting_coefficient_α_eV_Å": 0}, "structure": {"cell": {"a": 7.274, "c": 17.676}, "sites": [["Fr", "6c", 0, 0, 0.371], ["Li", "3a", 0, 0, 0], ["Ga", "9d", 0.5, 0, 0.5], ["F", "18h", 0.1273, 0.8727, 0.1868], ["F", "18h", 0.1332, 0.8668, 0.9337]], "relaxed_in": "r²SCAN", "starting_structure": "a guess, made by putting other elements into another crystal's structure, with its cell estimated from like compounds, by learned potentials and a fit to DFT's volumes"}, "ground_state": {"method": "r²SCAN", "program": "dft", "energy_above_hull_meV_per_atom": 0, "magnetic_order": "none"}, "notes_on_the_results": {"notes": ["Without the coupling, neither edge is a threefold level that lies clear of the other bands, so no split-off energy is given."]}, "run_times": {"this_property": ["r²SCAN+SOC single point with band energies (18 atoms, 50 k-points, with a search for the band edges over many further k-points): 2.7 min on 16 vCPUs (AMD EPYC)."]}}